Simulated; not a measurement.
{"series": "A film of wurtzite Al₀.₆₇Sc₀.₃₃N (0001), 8 cation planes thick, at the polar bulk's lattice, between two like electrodes, with Ti in place of the metal of the electrode's first plane at the top face", "what_changes": "both electrodes", "about": "These values are gathered from the members' own records, and the series may have further members that aren't given here. A pair of members is compared in the methods that have both. The methods disagree on it if two put it in opposite orders, each by more than any stated margin, and it's otherwise too close to tell if one is within that margin. Signs are counted likewise. A percentage is null where the mean size is within the margin. Agreement between methods doesn't show that they're right.", "quantities": [{"quantity": "the electron barrier at the top electrode, with the polarisation pointing towards it, with HSE06's band edges, in eV", "methods_and_checks": ["Each is a shorted, periodic stack at 0 K, relaxed in r²SCAN+rVV10 in VASP from one domain, with interfaces that the learned potential PET-MAD proposed. The other methods are single points on that structure. The electrodes are strained onto the film, by amounts and in cells that can differ between members. An alloy is one ordered arrangement. A stack with an electrode of pure Fe, Co or Ni has collinear spin, and any other has no spin, even if it's magnetic. A barrier is the distance from the Fermi level to the film's band edge, extrapolated to its outermost cations along the straight line of the electrostatic potential at its middle's atoms, whose slope is the field. In a polar (001) fluorite that line is fitted with a tail from each face, which falls to 31% a plane, so its field is the one that the middle would have without the faces' distortions. The values with HSE06's edges are r²SCAN+rVV10's, moved by HSE06's shift of the edge in the film's bulk, so for one bulk their changes are r²SCAN+rVV10's own. These ideal interfaces miss our marks against measured ones, which are rough, oxidised and full of defects. Our 52 barriers with HSE06's edges are a mean of 0.6 eV (28%) off, counting three that we couldn't calculate as wholly wrong, and their changes between electrodes 0.47 eV (94%), with 71% of signs right. In GaN the Fermi level always came out too near the valence band, by up to 1.2 eV. In our own tests, HSE06 in the whole stack differed from its edges alone by a mean of 0.15 eV, and by up to 0.7 (25%). An electrode twice as thick moved two stacks' barriers by up to 0.07 eV (3%), and Quantum ESPRESSO matched VASP's PBEsol barriers to a mean of 0.01 eV (under 1%). Faces of nearly the same energy can have very different barriers, and the search can miss a lower one. Between HfO₂, Hf₀.₅Zr₀.₅O₂ and ZrO₂ on one electrode, beyond the usual shift between those films, 30% of the barriers differed by over 0.25 eV (14% of their mean), and the worst by 2.5 eV, which can reverse the change on switching. So such a difference may come from the face that was found, and not from the film or electrode."], "members": [{"member": "Mo(110)", "note": "Its cell has 83 Å², with an electrode strained by up to 4%. It has doubts on the k-mesh. ", "HSE06's edges on r²SCAN+rVV10's line-up": 1.2}, {"member": "Pt(111)", "note": "Its cell has 28 Å², with an electrode strained by up to 2%. It has doubts on a distorted electrode.", "HSE06's edges on r²SCAN+rVV10's line-up": 1.19}]}, {"quantity": "the electron barrier at the top electrode, with the polarisation pointing towards it, in eV", "methods_and_checks": ["Each is a shorted, periodic stack at 0 K, relaxed in r²SCAN+rVV10 in VASP from one domain, with interfaces that the learned potential PET-MAD proposed. The other methods are single points on that structure. The electrodes are strained onto the film, by amounts and in cells that can differ between members. An alloy is one ordered arrangement. A stack with an electrode of pure Fe, Co or Ni has collinear spin, and any other has no spin, even if it's magnetic. A barrier is the distance from the Fermi level to the film's band edge, extrapolated to its outermost cations along the straight line of the electrostatic potential at its middle's atoms, whose slope is the field. In a polar (001) fluorite that line is fitted with a tail from each face, which falls to 31% a plane, so its field is the one that the middle would have without the faces' distortions. These ideal interfaces miss our marks against measured ones, which are rough, oxidised and full of defects. Our 52 barriers with HSE06's edges are a mean of 0.6 eV (28%) off, counting three that we couldn't calculate as wholly wrong, and their changes between electrodes 0.47 eV (94%), with 71% of signs right. In GaN the Fermi level always came out too near the valence band, by up to 1.2 eV. In our own tests, HSE06 in the whole stack differed from its edges alone by a mean of 0.15 eV, and by up to 0.7 (25%). An electrode twice as thick moved two stacks' barriers by up to 0.07 eV (3%), and Quantum ESPRESSO matched VASP's PBEsol barriers to a mean of 0.01 eV (under 1%). Faces of nearly the same energy can have very different barriers, and the search can miss a lower one. Between HfO₂, Hf₀.₅Zr₀.₅O₂ and ZrO₂ on one electrode, beyond the usual shift between those films, 30% of the barriers differed by over 0.25 eV (14% of their mean), and the worst by 2.5 eV, which can reverse the change on switching. So such a difference may come from the face that was found, and not from the film or electrode."], "members": [{"member": "Mo(110)", "note": "Its cell has 83 Å², with an electrode strained by up to 4%. It has doubts on the k-mesh. ", "r²SCAN+rVV10": 0.86, "PBEsol": 0.65, "LDA": 0.6, "RPBE": 0.74, "TASK": 1.14}, {"member": "Pt(111)", "note": "Its cell has 28 Å², with an electrode strained by up to 2%. It has doubts on a distorted electrode.", "r²SCAN+rVV10": 0.85, "PBEsol": 0.61, "LDA": 0.56, "RPBE": 0.71, "TASK": 1.22}], "agreement": {"margin": 0.05, "all methods": {"on_each_member's_sign": {"agree": 2, "disagree": 0}, "on_each_pair's_order": {"agree": 0, "disagree": 0, "too_close_to_tell": 1}}, "PBEsol against r²SCAN+rVV10": {"on_each_member's_sign": {"agree": 2, "disagree": 0}, "on_each_pair's_order": {"agree": 0, "disagree": 0, "too_close_to_tell": 1}, "mean_difference": -0.225, "mean_absolute_difference_as_percent_of_the_mean_size": 26.3, "mean_absolute_difference_in_changes_between_members_as_percent_of_their_mean_size": null}, "LDA against r²SCAN+rVV10": {"on_each_member's_sign": {"agree": 2, "disagree": 0}, "on_each_pair's_order": {"agree": 0, "disagree": 0, "too_close_to_tell": 1}, "mean_difference": -0.275, "mean_absolute_difference_as_percent_of_the_mean_size": 32.2, "mean_absolute_difference_in_changes_between_members_as_percent_of_their_mean_size": null}, "RPBE against r²SCAN+rVV10": {"on_each_member's_sign": {"agree": 2, "disagree": 0}, "on_each_pair's_order": {"agree": 0, "disagree": 0, "too_close_to_tell": 1}, "mean_difference": -0.13, "mean_absolute_difference_as_percent_of_the_mean_size": 15.2, "mean_absolute_difference_in_changes_between_members_as_percent_of_their_mean_size": null}, "TASK against r²SCAN+rVV10": {"on_each_member's_sign": {"agree": 2, "disagree": 0}, "on_each_pair's_order": {"agree": 0, "disagree": 0, "too_close_to_tell": 1}, "mean_difference": 0.325, "mean_absolute_difference_as_percent_of_the_mean_size": 38.0, "mean_absolute_difference_in_changes_between_members_as_percent_of_their_mean_size": null}}}, {"quantity": "the electron barrier at the top electrode, with the polarisation pointing away from it, with HSE06's band edges, in eV", "methods_and_checks": ["Each is a shorted, periodic stack at 0 K, relaxed in r²SCAN+rVV10 in VASP from one domain, with interfaces that the learned potential PET-MAD proposed. The other methods are single points on that structure. The electrodes are strained onto the film, by amounts and in cells that can differ between members. An alloy is one ordered arrangement. A stack with an electrode of pure Fe, Co or Ni has collinear spin, and any other has no spin, even if it's magnetic. A barrier is the distance from the Fermi level to the film's band edge, extrapolated to its outermost cations along the straight line of the electrostatic potential at its middle's atoms, whose slope is the field. In a polar (001) fluorite that line is fitted with a tail from each face, which falls to 31% a plane, so its field is the one that the middle would have without the faces' distortions. The values with HSE06's edges are r²SCAN+rVV10's, moved by HSE06's shift of the edge in the film's bulk, so for one bulk their changes are r²SCAN+rVV10's own. These ideal interfaces miss our marks against measured ones, which are rough, oxidised and full of defects. Our 52 barriers with HSE06's edges are a mean of 0.6 eV (28%) off, counting three that we couldn't calculate as wholly wrong, and their changes between electrodes 0.47 eV (94%), with 71% of signs right. In GaN the Fermi level always came out too near the valence band, by up to 1.2 eV. In our own tests, HSE06 in the whole stack differed from its edges alone by a mean of 0.15 eV, and by up to 0.7 (25%). An electrode twice as thick moved two stacks' barriers by up to 0.07 eV (3%), and Quantum ESPRESSO matched VASP's PBEsol barriers to a mean of 0.01 eV (under 1%). Faces of nearly the same energy can have very different barriers, and the search can miss a lower one. Between HfO₂, Hf₀.₅Zr₀.₅O₂ and ZrO₂ on one electrode, beyond the usual shift between those films, 30% of the barriers differed by over 0.25 eV (14% of their mean), and the worst by 2.5 eV, which can reverse the change on switching. So such a difference may come from the face that was found, and not from the film or electrode."], "members": [{"member": "Mo(110)", "note": "Its cell has 83 Å², with an electrode strained by up to 4%. It has doubts on the k-mesh. ", "HSE06's edges on r²SCAN+rVV10's line-up": 0.83}, {"member": "Pt(111)", "note": "Its cell has 28 Å², with an electrode strained by up to 2%. It has doubts on a distorted electrode.", "HSE06's edges on r²SCAN+rVV10's line-up": 0.88}]}, {"quantity": "the electron barrier at the top electrode, with the polarisation pointing away from it, in eV", "methods_and_checks": ["Each is a shorted, periodic stack at 0 K, relaxed in r²SCAN+rVV10 in VASP from one domain, with interfaces that the learned potential PET-MAD proposed. The other methods are single points on that structure. The electrodes are strained onto the film, by amounts and in cells that can differ between members. An alloy is one ordered arrangement. A stack with an electrode of pure Fe, Co or Ni has collinear spin, and any other has no spin, even if it's magnetic. A barrier is the distance from the Fermi level to the film's band edge, extrapolated to its outermost cations along the straight line of the electrostatic potential at its middle's atoms, whose slope is the field. In a polar (001) fluorite that line is fitted with a tail from each face, which falls to 31% a plane, so its field is the one that the middle would have without the faces' distortions. These ideal interfaces miss our marks against measured ones, which are rough, oxidised and full of defects. Our 52 barriers with HSE06's edges are a mean of 0.6 eV (28%) off, counting three that we couldn't calculate as wholly wrong, and their changes between electrodes 0.47 eV (94%), with 71% of signs right. In GaN the Fermi level always came out too near the valence band, by up to 1.2 eV. In our own tests, HSE06 in the whole stack differed from its edges alone by a mean of 0.15 eV, and by up to 0.7 (25%). An electrode twice as thick moved two stacks' barriers by up to 0.07 eV (3%), and Quantum ESPRESSO matched VASP's PBEsol barriers to a mean of 0.01 eV (under 1%). Faces of nearly the same energy can have very different barriers, and the search can miss a lower one. Between HfO₂, Hf₀.₅Zr₀.₅O₂ and ZrO₂ on one electrode, beyond the usual shift between those films, 30% of the barriers differed by over 0.25 eV (14% of their mean), and the worst by 2.5 eV, which can reverse the change on switching. So such a difference may come from the face that was found, and not from the film or electrode."], "members": [{"member": "Mo(110)", "note": "Its cell has 83 Å², with an electrode strained by up to 4%. It has doubts on the k-mesh. ", "PBEsol": 0.36, "LDA": 0.34, "RPBE": 0.43}, {"member": "Pt(111)", "note": "Its cell has 28 Å², with an electrode strained by up to 2%. It has doubts on a distorted electrode.", "r²SCAN+rVV10": 0.54, "PBEsol": 0.42, "LDA": 0.4, "TASK": 0.73}]}, {"quantity": "the upward polarisation in the film's middle, as a share of the bulk's at the same strain, after relaxing from the upward state", "methods_and_checks": ["Each is a shorted, periodic stack at 0 K, relaxed in r²SCAN+rVV10 in VASP from one domain, with interfaces that the learned potential PET-MAD proposed. The other methods are single points on that structure. The electrodes are strained onto the film, by amounts and in cells that can differ between members. An alloy is one ordered arrangement. A stack with an electrode of pure Fe, Co or Ni has collinear spin, and any other has no spin, even if it's magnetic. The barriers' changes on switching also miss our mark. Eight are a mean of 0.7 eV (130%) from measured ones, which is worse than guessing no change. SrRuO₃'s screening length on BaTiO₃ is 2.1 and 3.4 times two measured ones. An electrode twice as thick moved two stacks' changes by 0.05 eV (14 and 10%). Faces of nearly the same energy can have very different barriers, and the search can miss a lower one. Between HfO₂, Hf₀.₅Zr₀.₅O₂ and ZrO₂ on one electrode, beyond the usual shift between those films, 30% of the barriers differed by over 0.25 eV (14% of their mean), and the worst by 2.5 eV, which can reverse the change on switching. So such a difference may come from the face that was found, and not from the film or electrode."], "members": [{"member": "Mo(110)", "note": "Its cell has 83 Å², with an electrode strained by up to 4%. It has doubts on the k-mesh. ", "r²SCAN+rVV10": 1.0}, {"member": "Pt(111)", "note": "Its cell has 28 Å², with an electrode strained by up to 2%. It has doubts on a distorted electrode.", "r²SCAN+rVV10": 0.95}]}, {"quantity": "the downward polarisation in the film's middle, as a share of the bulk's at the same strain, after relaxing from the downward state", "methods_and_checks": ["Each is a shorted, periodic stack at 0 K, relaxed in r²SCAN+rVV10 in VASP from one domain, with interfaces that the learned potential PET-MAD proposed. The other methods are single points on that structure. The electrodes are strained onto the film, by amounts and in cells that can differ between members. An alloy is one ordered arrangement. A stack with an electrode of pure Fe, Co or Ni has collinear spin, and any other has no spin, even if it's magnetic. The barriers' changes on switching also miss our mark. Eight are a mean of 0.7 eV (130%) from measured ones, which is worse than guessing no change. SrRuO₃'s screening length on BaTiO₃ is 2.1 and 3.4 times two measured ones. An electrode twice as thick moved two stacks' changes by 0.05 eV (14 and 10%). Faces of nearly the same energy can have very different barriers, and the search can miss a lower one. Between HfO₂, Hf₀.₅Zr₀.₅O₂ and ZrO₂ on one electrode, beyond the usual shift between those films, 30% of the barriers differed by over 0.25 eV (14% of their mean), and the worst by 2.5 eV, which can reverse the change on switching. So such a difference may come from the face that was found, and not from the film or electrode."], "members": [{"member": "Mo(110)", "note": "Its cell has 83 Å², with an electrode strained by up to 4%. It has doubts on the k-mesh. ", "r²SCAN+rVV10": 1.05}, {"member": "Pt(111)", "note": "Its cell has 28 Å², with an electrode strained by up to 2%. It has doubts on a distorted electrode.", "r²SCAN+rVV10": 1.08}]}, {"quantity": "the top electrode's electron barrier with the polarisation pointing away from it, less that with it pointing towards it, in eV", "methods_and_checks": ["Each is a shorted, periodic stack at 0 K, relaxed in r²SCAN+rVV10 in VASP from one domain, with interfaces that the learned potential PET-MAD proposed. The other methods are single points on that structure. The electrodes are strained onto the film, by amounts and in cells that can differ between members. An alloy is one ordered arrangement. A stack with an electrode of pure Fe, Co or Ni has collinear spin, and any other has no spin, even if it's magnetic. A barrier is the distance from the Fermi level to the film's band edge, extrapolated to its outermost cations along the straight line of the electrostatic potential at its middle's atoms, whose slope is the field. In a polar (001) fluorite that line is fitted with a tail from each face, which falls to 31% a plane, so its field is the one that the middle would have without the faces' distortions. A cubic electrode on a perovskite starts from one registry in both polarities, and otherwise each polarity has its own lowest interfaces. A change in their bonding can outweigh the imperfect screening, and reverse the sign. The barriers' changes on switching also miss our mark. Eight are a mean of 0.7 eV (130%) from measured ones, which is worse than guessing no change. SrRuO₃'s screening length on BaTiO₃ is 2.1 and 3.4 times two measured ones. An electrode twice as thick moved two stacks' changes by 0.05 eV (14 and 10%). Faces of nearly the same energy can have very different barriers, and the search can miss a lower one. Between HfO₂, Hf₀.₅Zr₀.₅O₂ and ZrO₂ on one electrode, beyond the usual shift between those films, 30% of the barriers differed by over 0.25 eV (14% of their mean), and the worst by 2.5 eV, which can reverse the change on switching. So such a difference may come from the face that was found, and not from the film or electrode."], "members": [{"member": "Mo(110)", "note": "Its cell has 83 Å², with an electrode strained by up to 4%. It has doubts on the k-mesh. "}, {"member": "Pt(111)", "note": "Its cell has 28 Å², with an electrode strained by up to 2%. It has doubts on a distorted electrode.", "PBEsol": -0.19, "LDA": -0.16, "RPBE": -0.22}]}, {"quantity": "the top electrode's effective screening length, in Å", "methods_and_checks": ["Each is a shorted, periodic stack at 0 K, relaxed in r²SCAN+rVV10 in VASP from one domain, with interfaces that the learned potential PET-MAD proposed. The other methods are single points on that structure. The electrodes are strained onto the film, by amounts and in cells that can differ between members. An alloy is one ordered arrangement. A stack with an electrode of pure Fe, Co or Ni has collinear spin, and any other has no spin, even if it's magnetic. A barrier is the distance from the Fermi level to the film's band edge, extrapolated to its outermost cations along the straight line of the electrostatic potential at its middle's atoms, whose slope is the field. In a polar (001) fluorite that line is fitted with a tail from each face, which falls to 31% a plane, so its field is the one that the middle would have without the faces' distortions. The effective screening length is ε₀ times the barrier's change on switching, over the displacement field's. A cubic electrode on a perovskite starts from one registry in both polarities, and otherwise each polarity has its own lowest interfaces. A change in their bonding can outweigh the imperfect screening, and reverse the sign. The barriers' changes on switching also miss our mark. Eight are a mean of 0.7 eV (130%) from measured ones, which is worse than guessing no change. SrRuO₃'s screening length on BaTiO₃ is 2.1 and 3.4 times two measured ones. An electrode twice as thick moved two stacks' changes by 0.05 eV (14 and 10%). Faces of nearly the same energy can have very different barriers, and the search can miss a lower one. Between HfO₂, Hf₀.₅Zr₀.₅O₂ and ZrO₂ on one electrode, beyond the usual shift between those films, 30% of the barriers differed by over 0.25 eV (14% of their mean), and the worst by 2.5 eV, which can reverse the change on switching. So such a difference may come from the face that was found, and not from the film or electrode."], "members": [{"member": "Mo(110)", "note": "Its cell has 83 Å², with an electrode strained by up to 4%. It has doubts on the k-mesh. "}, {"member": "Pt(111)", "note": "Its cell has 28 Å², with an electrode strained by up to 2%. It has doubts on a distorted electrode.", "r²SCAN+rVV10": -0.013}]}, {"quantity": "the built-in voltage, as the top's electron barrier less the bottom's at no displacement field, in V", "methods_and_checks": ["Each is a shorted, periodic stack at 0 K, relaxed in r²SCAN+rVV10 in VASP from one domain, with interfaces that the learned potential PET-MAD proposed. The other methods are single points on that structure. The electrodes are strained onto the film, by amounts and in cells that can differ between members. An alloy is one ordered arrangement. A stack with an electrode of pure Fe, Co or Ni has collinear spin, and any other has no spin, even if it's magnetic. A barrier is the distance from the Fermi level to the film's band edge, extrapolated to its outermost cations along the straight line of the electrostatic potential at its middle's atoms, whose slope is the field. In a polar (001) fluorite that line is fitted with a tail from each face, which falls to 31% a plane, so its field is the one that the middle would have without the faces' distortions. The four built-in voltages that we checked against measurements were a mean of 1.3 V (about 190%) off, and two had the wrong sign. Faces of nearly the same energy can have very different barriers, and the search can miss a lower one. Between HfO₂, Hf₀.₅Zr₀.₅O₂ and ZrO₂ on one electrode, beyond the usual shift between those films, 30% of the barriers differed by over 0.25 eV (14% of their mean), and the worst by 2.5 eV, which can reverse the change on switching. So such a difference may come from the face that was found, and not from the film or electrode."], "members": [{"member": "Mo(110)", "note": "Its cell has 83 Å², with an electrode strained by up to 4%. It has doubts on the k-mesh. "}, {"member": "Pt(111)", "note": "Its cell has 28 Å², with an electrode strained by up to 2%. It has doubts on a distorted electrode.", "r²SCAN+rVV10": -1.25, "PBEsol": -1.13, "LDA": -1.12, "RPBE": -1.14, "TASK": -1.45}]}, {"quantity": "the energy polarised upwards less downwards, in J/m²", "methods_and_checks": ["Each is a shorted, periodic stack at 0 K, relaxed in r²SCAN+rVV10 in VASP from one domain, with interfaces that the learned potential PET-MAD proposed. The other methods are single points on that structure. The electrodes are strained onto the film, by amounts and in cells that can differ between members. An alloy is one ordered arrangement. A stack with an electrode of pure Fe, Co or Ni has collinear spin, and any other has no spin, even if it's magnetic. These energies have no measured values to be checked against. Faces of nearly the same energy can have very different barriers, and the search can miss a lower one. Between HfO₂, Hf₀.₅Zr₀.₅O₂ and ZrO₂ on one electrode, beyond the usual shift between those films, 30% of the barriers differed by over 0.25 eV (14% of their mean), and the worst by 2.5 eV, which can reverse the change on switching. So such a difference may come from the face that was found, and not from the film or electrode."], "members": [{"member": "Mo(110)", "note": "Its cell has 83 Å², with an electrode strained by up to 4%. It has doubts on the k-mesh. ", "r²SCAN+rVV10": 0.99, "PBEsol": 0.83, "LDA": 0.82, "RPBE": 1.01}, {"member": "Pt(111)", "note": "Its cell has 28 Å², with an electrode strained by up to 2%. It has doubts on a distorted electrode.", "r²SCAN+rVV10": 2.85, "PBEsol": 2.92, "LDA": 2.89, "RPBE": 3.06}], "agreement": {"margin": 0.03, "all methods": {"on_each_member's_sign": {"agree": 2, "disagree": 0}, "on_each_pair's_order": {"agree": 1, "disagree": 0}}, "PBEsol against r²SCAN+rVV10": {"on_each_member's_sign": {"agree": 2, "disagree": 0}, "on_each_pair's_order": {"agree": 1, "disagree": 0}, "mean_difference": -0.045, "mean_absolute_difference_as_percent_of_the_mean_size": 6.0, "mean_absolute_difference_in_changes_between_members_as_percent_of_their_mean_size": 12.4}, "LDA against r²SCAN+rVV10": {"on_each_member's_sign": {"agree": 2, "disagree": 0}, "on_each_pair's_order": {"agree": 1, "disagree": 0}, "mean_difference": -0.065, "mean_absolute_difference_as_percent_of_the_mean_size": 5.5, "mean_absolute_difference_in_changes_between_members_as_percent_of_their_mean_size": 11.3}, "RPBE against r²SCAN+rVV10": {"on_each_member's_sign": {"agree": 2, "disagree": 0}, "on_each_pair's_order": {"agree": 1, "disagree": 0}, "mean_difference": 0.115, "mean_absolute_difference_as_percent_of_the_mean_size": 6.0, "mean_absolute_difference_in_changes_between_members_as_percent_of_their_mean_size": 10.2}}}]}